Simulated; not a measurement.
{"formula": "TlCuNpS3", "space_group": "Cmcm", "property": "Bader charges", "method": {"name": "r²SCAN, with Bader's analysis of the density", "program": "our DFT code", "known_error": "In our tests on over 100 crystals, our DFT code's and VASP's mean charges of an element differed by 0.01 e in the median, and by about 0.3 e at most, in perchlorates, where our DFT code's match a calculation with all the electrons."}, "notes": ["A Bader charge is not an oxidation state: in a salt it's usually smaller, and in an alloy it also counts how the atoms share the space.", "Our own script averages the atoms' charges, and gives any maximum of the density on a bond between two like atoms of a non-metal or metalloid to those atoms.", "The values leave out spin–orbit coupling.", "The remaining notes are on the crystal's structure and ground state.", "A partly filled 5f shell has several states in r²SCAN, and a calculation can end in one that is up to 0.1 eV per atom above the lowest, with another gap and another ranking of the magnetic orders.", "The ground state's moments on neptunium are the spins alone, without the orbital moments that spin–orbit coupling brings. The real moments on neptunium, and their order, may be quite different, or they may vanish.", "r²SCAN puts the filled 5f levels of neptunium too high and the empty ones too low, so the real gap may be much wider than r²SCAN's. The ground state leaves out spin–orbit coupling, which may narrow or close its gap.", "r²SCAN can choose the wrong magnetic order, or give one to a crystal that really has none."], "caution": "The crystal's structure or ground state is in some doubt; see the notes after the results.", "structure": {"cell": {"a": 3.972, "b": 14.016, "c": 10.319}, "sites": [["Tl", "4c", 0, 0.2558, 0.25], ["Cu", "4c", 0, 0.5353, 0.25], ["Np", "4a", 0, 0, 0], ["S", "4c", 0, 0.9413, 0.25], ["S", "8f", 0, 0.3769, 0.5627]], "relaxed_in": "r²SCAN", "starting_structure": "a calculated one from the Open Quantum Materials Database"}, "values": {"mean_charges_e": {"Tl": 0.68, "Cu": 0.46, "Np": 1.99, "S": -1.04}, "mean_basin_volumes_Å3": {"Tl": 30.1, "Cu": 13.0, "Np": 18.8, "S": 27.2}}, "ground_state": {"method": "r²SCAN", "program": "our DFT code", "energy_above_hull_meV_per_atom": 0, "magnetic_order": "ferromagnetic", "kind_of_order_is_decided_in_this_method": false}, "notes_on_the_results": {"notes": ["The remaining notes are on the crystal's structure and ground state.", "The magnetic order is undecided, since the lowest states are too close to rank with confidence.", "The magnetic order is in doubt, since the runs that ranked the orders may have filled the orbitals differently."]}, "run_times": {"this_property": ["Our DFT code, r²SCAN single point with Bader charges (12 atoms, 144 k-points, spin-polarised): 80 s on 16 vCPUs (AMD EPYC)."]}}